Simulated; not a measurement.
{"formula": "Zr3GeN", "space_group": "Cmcm", "property": "phonon-limited electrical resistivity", "method": {"name": "Harmonic phonons and their coupling to the electrons by linear response in r²SCAN, without spin–orbit coupling, and then the Boltzmann equation, whose result our own script scales to the converged plasma energy", "program": "dft", "known_error": "In our tests it gave 0.35 to 1.6 times the measured resistivities of 37 compounds, and typically 0.85 times."}, "notes": ["The mesh of phonons stands for a supercell 11 Å wide. The electrons' smearing of 0.4 eV, with which the phonons were calculated, can hide a weak charge-density wave. For the sums over the Fermi surface, the phonons and their coupling were interpolated onto a much denser mesh.", "The resistivity that is given without an axis is the inverse of the conductivity's mean over directions, the mean free path is a mean too, and the plasma energy a root mean square.", "The mean free path isn't scaled to the converged plasma energy, and its convergence with the mesh for the Fermi surface wasn't checked. With an eighth of the points on the mesh for the Fermi surface, the resistivity comes out within 1%, and the wire's differs by under 1%. The full mesh's density of states is within 3% of the converged one. The phonons' own mesh wasn't refined. At q = (0, 0, 0.5), q = (0, 1, 0), q = (0.5, 0.5, 0) and q = (0.5, 0.5, 0.5) in the reciprocal axes of the cell that is given, where a distortion would double the primitive cell, the phonons are merely interpolated, so an instability there could be missed.", "In our tests on 20 superconductors, λ in r²SCAN was typically 1.5 times the value inferred from experiment."], "structure": {"cell": {"a": 3.501, "b": 11.17, "c": 8.637}, "sites": [["Zr", "4c", 0, 0.0583, 0.25], ["Zr", "8f", 0, 0.3706, 0.052], ["Ge", "4c", 0, 0.7475, 0.25], ["N", "4a", 0, 0, 0]], "relaxed_in": "r²SCAN", "starting_structure": "a calculated one from the Alexandria database"}, "values": {"resistivity_300K_microohm_cm": 37, "resistivity_by_axis_300K_microohm_cm": {"a": 20, "b": 80, "c": 53}, "resistivity_rise_300K_percent_per_K": 0.39, "resistivity_77K_microohm_cm": 4.2, "resistivity_of_8nm_wire_along_best_of_three_axes_300K_microohm_cm": 29, "current_weighted_mean_free_path_300K_nm": 5.6, "drude_lifetime_300K_fs": 13, "electronic_thermal_conductivity_by_wiedemann_franz_300K_W_per_m_K": 20, "plasma_energy_eV": 3.2, "plasma_energy_by_axis_eV": {"a": 4.4, "b": 2.2, "c": 2.7}, "root_mean_square_fermi_speed_1e6_m_per_s": 0.39, "states_of_both_spins_at_fermi_level_per_eV_per_atom": 0.45, "electron_phonon_coupling_lambda": 0.37, "transport_electron_phonon_coupling": 0.36, "phonon_energy_below_which_half_of_the_transport_coupling_lies_meV": 22, "phonon_energy_below_which_half_of_the_resistivity_at_77K_lies_meV": 19}, "ground_state": {"method": "r²SCAN", "program": "dft", "energy_above_hull_meV_per_atom": 0, "magnetic_order": "none"}, "notes_on_the_results": {"notes": ["In μΩ cm, the resistivity is 1207 times the transport coupling, λ_tr, over the square of the plasma energy in eV, times 0.91 for how fully 300 K excites the phonons, and times 0.97 for the rest: the current favours the states that scatter least, and the bands change within kT of the Fermi level. The rise with temperature and the value at 77 K are by Ziman's formula, which at 77 K lay 10 to 80% above the full Boltzmann equation in our tests.", "The wire is a square one along a, the best of three directions at right angles, whose walls scatter every electron diffusely. Wires in other directions may differ: in our two tests on cubic metals, they gave up to 7% more in NiAl, and about twice as much in ReO₃."]}, "run_times": {"this_property": ["r²SCAN single point, 2 runs (10 atoms): 5 s (81 k-points) and 19 s (576 k-points) on 4 vCPUs (Intel Xeon 6975P-C).", "r²SCAN relaxation (10 atoms, 288 k-points, 2 steps): 28 s on 4 vCPUs (Intel Xeon Platinum 8175M).", "r²SCAN DFPT electron–phonon coupling with its ground state, Boltzmann resistivity and Eliashberg equations (10 atoms, 270 k-points, 10-point q-mesh, 5,120-point fine k- and q-mesh): 52 min on 60 vCPUs (Intel Xeon).", "Together these used 53 vCPU-hours."]}}